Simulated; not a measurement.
{"formula": "Na2LaInCl6", "space_group": "R3", "property": "spin–orbit splittings at the band edges", "method": {"name": "r²SCAN with spin–orbit coupling", "program": "dft", "known_error": "In our tests on 11 semiconductors with no atom heavier than tellurium, r²SCAN's split-off energies were typically 5% under the measured ones (in Carrier and Wei, arXiv:cond-mat/0403409), while its gaps are usually too narrow, and its spin splittings have had only one test against measurement (Sakano et al., arXiv:1205.3005)."}, "notes": ["The bands, and so the gap, were made self-consistent with spin–orbit coupling, with no atom moved.", "Coordinates of k are in the reciprocal axes of the conventional cell.", "The remaining notes are on the crystal's structure and ground state.", "The gap of a halide in r²SCAN+rVV10 is typically 25 to 35% too narrow, by our tests."], "structure": {"cell": {"a": 7.226, "c": 18.887}, "sites": [["Na", "3a", 0, 0, 0], ["Na", "3a", 0, 0, 0.4878], ["La", "3a", 0, 0, 0.6903], ["In", "3a", 0, 0, 0.2121], ["Cl", "9b", 0.0151, 0.3567, 0.7543], ["Cl", "9b", 0.019, 0.5998, 0.2565]], "relaxed_in": "r²SCAN+rVV10", "starting_structure": "a calculated one from the Alexandria database"}, "values": {"r²SCAN_gap_without_the_coupling_eV": 3.52, "r²SCAN_gap_with_the_coupling_eV": 3.43, "valence_top_at": "near k = (0.06, 0, 1.47)", "conduction_bottom_at": "near k = (0, 0, 1.25)", "valence_spin_splitting_meV": 1, "valence_spin_splitting_coefficient_α_eV_Å": "under 0.05", "conduction_spin_splitting_meV": 12, "conduction_spin_splitting_coefficient_α_eV_Å": 0.08}, "ground_state": {"method": "r²SCAN+rVV10", "program": "dft", "energy_above_hull_meV_per_atom": 74, "magnetic_order": "none"}, "notes_on_the_results": {"notes": ["Without the coupling, neither edge is a threefold level that lies clear of the other bands, so no split-off energy is given.", "Spins at the valence edge: the band's two branches lie 1.3 meV apart. The edge lies 0.057 Å⁻¹ from the zone-boundary point k = (0, 0, 1.5), where time reversal makes them meet, and under 1 meV higher than the band there. Near that point they have no splitting that is linear in k, or one with a coefficient under 0.05 eV Å. The fit gives about 0.012, which is too small to be resolved here.", "Spins at the conduction edge: the band's two branches lie 12 meV apart. The edge lies 0.083 Å⁻¹ from the zone-boundary point k = (0, 0, 1.5), where time reversal makes them meet, and 4.0 meV lower than the band there. Near that point they part by 2αk, with a linear coefficient α of 0.08 eV Å along [0 0 1] and next to nothing across it. The spins keep mostly to one axis, along [0 0 1]. Their component along it makes up 99% of their squared length, with each direction of k weighted by its splitting squared. But the spin–orbit field that splits the branches keeps less to one axis than the spins do, since they follow it more fully along some axes than along others. The field's share, which is the largest α² over the sum of α² along α's three principal axes, is 91%, and counts as the overall share. Rashba's pattern makes up 0% of the spins' squared length, with the same weights."]}, "run_times": {"this_property": ["r²SCAN single point, 2 runs (10 atoms): 9 s (50 k-points) and 16 s (5×5×5 k-mesh) on 4 vCPUs (Intel Xeon).", "r²SCAN single point with band energies, 2 runs (10 atoms, 50 k-points): 15 s (bands at 10 k-points) and 21 s (bands at 42 k-points) on 4 vCPUs (Intel Xeon).", "r²SCAN+SOC single point with band energies (10 atoms, 50 k-points, with a search for the band edges over many further k-points): 42 s on 16 vCPUs (Intel Xeon).", "Together these used 15 vCPU-minutes."]}}